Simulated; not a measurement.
{"formula": "Sr2CuF6", "space_group": "Cmce", "property": "surface energy and band edges", "of": {"face": "(0 0 1)", "termination": "half a plane of F, with 2 F at 0.47 Å and Sr2Cu at 1.43 Å beneath it as cut"}, "method": {"name": "r²SCAN on a slab, with HSE06 for the band edges that are marked so", "program": "dft", "known_error": "Magnets with a gap are untested, and on ten faces of other crystals ionisation energies were on average 0.8 eV too low in r²SCAN and 0.4 eV off in HSE06, and up to 1.7 and 1.1 too low."}, "notes": ["The slab was started in the crystal's magnetic order, and no other was tried at the face.", "The band edges are the crystal's own, and leave out the face's states in the gap.", "The moments are sizes, for each element's outermost atoms, however deep those lie. Each is within a sphere whose radius is about 0.4 of its atom's shortest bond, so a change in that bond at the face changes the value by that alone.", "The cut leaves half of one plane on each side, and a face that ends in a whole plane can have very different values.", "The cut breaks 17.1 Sr–F (2.47 to 2.51 Å) bonds per nm², for the two new faces together.", "The slab's atoms weren't shaken in DFT, so any distortion that orders the orbitals at the face may have been missed. In our tests with a U on six faces whose ions have a choice of orbitals, shaking lowered two surface energies, by 12 and 23%.", "The slab is bare and stoichiometric. A learned potential (PET-OMat) chose its cut and starting positions, from which r²SCAN relaxed it, with its middle held. A reconstruction may have been missed.", "The remaining notes are on the crystal's structure and ground state.", "r²SCAN can choose the wrong magnetic order, or give one to a crystal that really has none."], "caution": "Some of these results are doubtful; see the notes after them.", "structure": {"cell": {"a": 16.4, "b": 5.72, "c": 5.717}, "sites": [["Sr", "8d", 0.3384, 0, 0], ["Cu", "4a", 0, 0, 0], ["F", "8e", 0.25, 0.2567, 0.25], ["F", "16g", 0.0805, 0.1666, 0.167]], "relaxed_in": "r²SCAN", "starting_structure": "a measured one from the Crystallography Open Database", "slab": {"atoms": 54, "thickness_A": 17.2, "surface_cell": {"a": 5.72, "b": 8.68, "gamma": 109.2}}}, "values": {"surface_energy_J_per_m2": 0.7, "ionisation_energy_eV": 7.13, "electron_affinity_eV": 4.55, "ionisation_energy_hse06_eV": 8.69, "electron_affinity_hse06_eV": 3.15, "gap_at_face_eV": 2.41, "filled_surface_states_above_valence_top_eV": 0.17, "tensile_surface_stress_averaged_over_directions_N_per_m": 1.3, "outer_atoms_move_out_from_slab_middle_A": {"F": -0.17}, "moment_within_spheres_of_topmost_atoms_μB": {"Cu": 0.75}, "their_moment_within_spheres_in_the_crystal_μB": {"Cu": 0.76}}, "ground_state": {"method": "r²SCAN", "program": "dft", "energy_above_hull_meV_per_atom": 2, "magnetic_order": "ferromagnetic", "kind_of_order_is_decided_in_this_method": false}, "notes_on_the_results": {"notes": ["Relaxing moves F atoms by up to 1.5 Å, so the values are of a face that has rearranged, and may no longer end as it was cut.", "The surface stress isn't converged with thickness: a thinner slab gives 1.5 N/m.", "The remaining notes are on the crystal's structure and ground state.", "Learned potentials relaxed some other structures of this formula and put them higher, and DFT didn't calculate them, so one may still be lower.", "The magnetic order is undecided, since the lowest states are too close to rank with confidence.", "Without a U, the gap in r²SCAN of a compound with moments on an open d shell can be several times too narrow."]}, "run_times": {"this_property": ["The learned potential PET-OMat, first guess at the structure, which DFT may not use (18 atoms): 9 s on 4 vCPUs (AMD EPYC).", "The learned potential PET-OMat, screening and relaxations of candidate slabs, 4 runs: from 1.8 min (at most 96 atoms, 1 face) to 8.7 min (at most 96 atoms, 13 faces) on 16 vCPUs (AMD EPYC), summing to 17 min.", "r²SCAN relaxation in a fixed cell, 6 runs (spin-polarised, cell with vacuum): from 23 s (54 atoms, 9 k-points, 2 steps) to 49 s (54 atoms, 6 k-points, 5 steps) on 16 vCPUs (AMD EPYC), summing to 3.5 min.", "r²SCAN single point, 9 runs (spin-polarised, cell with vacuum): from 15 s (36 atoms, 9 k-points) to 60 s (54 atoms, 12 k-points) on 16 vCPUs, summing to 5.8 min.", "r²SCAN single point, 3 runs (18 atoms, spin-polarised): from 24 s to 25 s (both of those: 60 k-points) on 4 vCPUs (AMD EPYC), summing to 74 s.", "r²SCAN single point with band energies, 3 runs (54 atoms, spin-polarised, cell with vacuum): from 1.7 min (16 k-points, bands at 28 k-points) to 2.8 min (12 k-points, bands at 29 k-points) on 16 vCPUs (AMD EPYC), summing to 6.2 min.", "r²SCAN single point with band energies (18 atoms, 36 k-points, bands at 1 k-point, spin-polarised): 18 s on 4 vCPUs (AMD EPYC).", "HSE06 single point with band energies (18 atoms, 36 k-points, bands at 2 k-points, spin-polarised): 38 s on 16 vCPUs (AMD EPYC).", "HSE06 single point, 3 runs (36 atoms, spin-polarised, cell with vacuum): from 2.0 min (6 k-points) to 2.3 min (9 k-points) on 16 vCPUs (AMD EPYC), summing to 6.5 min.", "Together these used 11 vCPU-hours.", "These runs were for 3 cuts of its faces together."]}}